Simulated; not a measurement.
{"formula": "Hg3PI3", "space_group": "Pm", "property": "spin–orbit splittings at the band edges", "method": {"name": "r²SCAN with spin–orbit coupling", "program": "dft", "known_error": "In our tests on 11 semiconductors with no atom heavier than tellurium, r²SCAN's split-off energies were typically 5% under the measured ones (in Carrier and Wei, arXiv:cond-mat/0403409), while its gaps are usually too narrow, and its spin splittings have had only one test against measurement (Sakano et al., arXiv:1205.3005)."}, "notes": ["The bands, and so the gap, were made self-consistent with spin–orbit coupling, with no atom moved.", "Coordinates of k are in the reciprocal axes of the conventional cell.", "The remaining notes are on the crystal's structure and ground state.", "The gap in r²SCAN+rVV10 is typically 20 to 30% too narrow, by our tests.", "With spin–orbit coupling a gap in r²SCAN+rVV10 is usually too narrow, so it needn't be nearer the real one than the gap without."], "caution": "The crystal's structure or ground state is in some doubt; see the notes after the results.", "values": {"r²SCAN_gap_without_the_coupling_eV": 1.15, "r²SCAN_gap_with_the_coupling_eV": 1.02, "valence_top_at": "near k = (0, 0.01, 0)", "conduction_bottom_at": "near k = (0.02, 0, 0)", "valence_spin_splitting_meV": 19, "valence_spin_splitting_coefficient_α_eV_Å": 0.66, "conduction_spin_splitting_meV": 9, "conduction_spin_splitting_coefficient_α_eV_Å": 0.3}, "structure": {"cell": {"a": 7.391, "b": 4.534, "c": 7.206, "beta": 79.58}, "sites": [["Hg", "1a", 0, 0, 0], ["Hg", "1a", 0.5176, 0, 0.8834], ["Hg", "1b", 0.2249, 0.5, 0.6028], ["P", "1a", 0.2489, 0, 0.7306], ["I", "1a", 0.6607, 0, 0.221], ["I", "1b", 0.1922, 0.5, 0.2073], ["I", "1b", 0.7623, 0.5, 0.6959]], "relaxed_in": "r²SCAN+rVV10", "starting_structure": "a calculated one, made by putting other elements into a structure from the Materials Project or the Crystallography Open Database and relaxing it with the learned potential PET-OMat"}, "ground_state": {"method": "r²SCAN+rVV10", "program": "dft", "energy_above_hull_meV_per_atom": 47, "magnetic_order": "none"}, "notes_on_the_results": {"notes": ["Without the coupling, neither edge is a threefold level that lies clear of the other bands, so no split-off energy is given.", "Spins at the valence edge: the band's two branches lie 19 meV apart. The edge lies 0.014 Å⁻¹ from Γ, where time reversal makes them meet, and 4.5 meV higher than the band there. Near Γ they part by 2αk, with a linear coefficient α of 0.66 eV Å along [0 1 0] and next to nothing across it. The spins keep mostly to one axis, roughly along [1 0 −1]. Their component along it makes up 100% of their squared length, with each direction of k weighted by its splitting squared. Rashba's pattern makes up 50% of the spins' squared length, with the same weights.", "Spins at the conduction edge: the band's two branches lie 9.1 meV apart. The edge lies 0.018 Å⁻¹ from Γ, where time reversal makes them meet, and under 1 meV lower than the band there. Near Γ they part by 2αk, with a linear coefficient α of 0.30 eV Å roughly across [1 0 −3] and next to nothing along it. The spins mix Rashba's pattern with Dresselhaus's. Their component along any one axis makes up at most 54% of their squared length, with each direction of k weighted by its splitting squared. Rashba's pattern makes up 15% of the spins' squared length, with the same weights.", "The remaining notes are on the crystal's structure and ground state.", "The crystal's relaxation moved far from the starting structure."]}, "run_times": {"this_property": ["r²SCAN single point, 2 runs (7 atoms): 6 s (36 k-points) and 12 s (150 k-points) on 4 vCPUs (AMD EPYC).", "r²SCAN single point with band energies, 2 runs (7 atoms, 36 k-points): 23 s (bands at 17 k-points) and 57 s (bands at 102 k-points) on 4 vCPUs (Intel Xeon).", "r²SCAN+SOC single point with band energies (7 atoms, 36 k-points, with a search for the band edges over many further k-points): 63 s on 16 vCPUs (Intel Xeon).", "Together these used 23 vCPU-minutes."]}}